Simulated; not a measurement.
{"formula": "Y3Mg2Pd3", "space_group": "P6_3/mcm", "property": "relaxed structure and formation energy", "method": {"name": "r²SCAN", "program": "dft", "known_error": "On alloys and other crystals with few anions or none in our tests, it missed measured formation enthalpies by 0.05 eV per atom and volumes by 1.5% on average. Its competing phases and elements may have used any of our builds. Put on one zero, their energies agreed within 0.13 meV per atom in nine of ten, but about one magnetic run in fifty ended in another state."}, "notes": ["A learned potential took the relaxation's first steps, and DFT finished it. No distortion of lower symmetry was looked for, except any that an order of spins or orbitals brings, so the crystal may be unstable against one.", "The hull is built from a list of measured and predicted phases of these elements, in the same method. Most of those were relaxed by a learned potential and then loosely by DFT, which in a few left the potential's cell as it was.", "In our tests the cohesive energies of 22 transition metals missed by 0.4 eV per atom on average, and a compound carries its elements' errors in proportion.", "The states at the Fermi level are averaged over about 0.1 eV.", "The formation energy is relative to hcp Y (ferromagnetic in r²SCAN, unlike the real metal; the moments lower that metal by about 40 meV per Y atom), hcp Mg and fcc Pd (ferromagnetic in r²SCAN, unlike the real metal; the moments lower that metal by about 10 meV per Pd atom).", "Our list of phases has no other structure of this formula, so none was compared."], "values": {"formation_energy_eV_per_atom": -0.727, "energy_above_hull_meV_per_atom": 19, "cohesive_energy_eV_per_atom": 4.24, "band_gap_eV": 0.0, "states_at_fermi_level_per_eV_per_atom": 0.72, "unenhanced_sommerfeld_coefficient_mJ_per_K2_per_mol_of_atoms": 1.7, "density_g_per_cm3": 6.04, "volume_Å3_per_atom": 21.79, "magnetic_order": "none", "dimensions_of_bonding": 3, "is_polar": false, "nearest_neighbours_Å": {"Y–Pd": 2.82, "Mg–Mg": 2.9}, "neighbours": {"Y": "5 Pd (1 at 2.82, 2 at 2.91 and 2 at 3.10 Å), 4 Mg at 3.42 Å and 4 Y at 3.65 Å", "Mg": "2 Mg at 2.90 Å, 6 Pd at 2.94 Å and 6 Y at 3.42 Å", "Pd": "5 Y (1 at 2.82, 2 at 2.91 and 2 at 3.10 Å), 4 Mg at 2.94 Å and 2 Pd at 3.38 Å"}, "lowest_mixture_of_other_formulas": [{"formula": "YMgPd", "space_group": "P-62m", "share_of_atoms": 0.75, "formation_energy_eV_per_atom": -0.688, "structure_is_from": "the Materials Project"}, {"formula": "YPd", "space_group": "Cmcm", "share_of_atoms": 0.25, "formation_energy_eV_per_atom": -0.921, "structure_is_from": "the Materials Project"}], "energy_above_that_mixture_meV_per_atom": 19}, "structure": {"cell": {"a": 8.33, "c": 5.802}, "sites": [["Y", "6g", 0.2656, 0, 0.25], ["Mg", "4d", "1/3", "2/3", 0], ["Pd", "6g", 0.6041, 0, 0.25]], "relaxed_in": "r²SCAN", "before_relaxation": {"source": "a calculated one from the Alexandria database", "space_group": "P6_3/mcm", "cell": {"a": 8.376, "c": 5.796}, "sites": [["Y", "6g", 0.2615, 0, 0.25], ["Mg", "4d", "1/3", "2/3", 0], ["Pd", "6g", 0.6031, 0, 0.25]]}}, "notes_on_the_results": {"notes": ["The relaxed crystal is itself among the listed phases, one from Alexandria.", "No lower state came from starting with parallel or opposed spins. The relaxation ended with a net 0.23 μB in its cell of 16 atoms, which counts as only a trace, so the final run had no spin."]}, "run_times": {"relaxation_and_ground_state": ["The learned potential PET-MAD, first guess at the structure, which DFT may not use (16 atoms): 27 s on 4 vCPUs (AMD EPYC).", "r²SCAN single point, 8 runs (16 atoms): from 15 s (150 k-points, light settings) to 56 s (150 k-points, spin-polarised, light settings) on 4 vCPUs (AMD EPYC), summing to 4.3 min.", "r²SCAN single point, 4 runs (spin-polarised, light settings): from 20 s (16 atoms, 150 k-points) to 49 s (32 atoms, 108 k-points) on 16 vCPUs (AMD EPYC), summing to 2.2 min.", "r²SCAN relaxation, 2 runs (16 atoms, 175 k-points, spin-polarised): 27 s (5 steps) and 29 s (4 steps) on 16 vCPUs (AMD EPYC).", "r²SCAN single point with band energies (16 atoms, 175 k-points, bands at 78 k-points): 14 s on 16 vCPUs (AMD EPYC).", "Together these used 72 vCPU-minutes."]}}